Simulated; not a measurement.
{"formula": "LaGaO3", "space_group": "Pnma", "property": "the bulk modulus, at the volume where the RPA's energy is least", "method": {"name": "the RPA on the bulk modulus, starting from the crystal as relaxed in r²SCAN", "program": "VASP 6.6.1; our DFT code", "by_quantity": ["bulk modulus: RPA"], "in_general": "Exact exchange plus correlation in the random-phase approximation (RPA), on r²SCAN's orbitals, at five volumes, without vibrations. The ground state's own method gives the curve's shape. Against measurements listed by Goldzak et al. (2022) and Levämäki et al. (2014), it missed on average by 2% for seven simple insulators, 4% for ten nonmagnetic transition metals and 7% for five soft metals. r²SCAN missed by 3, 8 and 6%. VASP gives the exchange and correlation energies, or our DFT code for a soft metal, and in a check the other repeats them. Our own scripts choose the cells, combine and extrapolate the runs, and fit the curve.", "caveats": ["The error is judged from the energies' scatter and their changes with the settings, and from the error of the volume, on which a modulus depends steeply. It leaves out the RPA's own error."]}, "notes": ["VASP calculated the energy by the RPA, with exact exchange, on r²SCAN's orbitals, at 9.68, 10.70, 11.82, 13.06 and 14.44 Å³ per atom. The cell's shape changes as it does under a slight pressure in r²SCAN. At each volume, r²SCAN relaxed the atoms.", "The error is judged from the energies' scatter and their changes with the settings, and from the error of the volume, on which a modulus depends steeply. It leaves out the RPA's own error. The calculations went as far as 18 k-points."], "structure": {"cell": {"a": 5.501, "b": 7.782, "c": 5.522}, "sites": [["La", "4c", 0.0203, 0.25, 0.4947], ["Ga", "4a", 0, 0, 0], ["O", "4c", -0.0086, 0.25, 0.9307], ["O", "8d", 0.2261, 0.5371, 0.7267]], "relaxed_in": "r²SCAN", "starting_structure": "a measured one from the Crystallography Open Database"}, "values": {"bulk_modulus_by_the_RPA_in_GPa": 189}, "notes_on_the_results": {"notes": ["Bulk modulus by the RPA: 189 ± 11 GPa, at zero pressure and without vibrations. That is at 11.76 Å³ per atom, where its energy is least.", "From the same cells r²SCAN gives 183 GPa, at its own 11.82 Å³ per atom. The two methods' own moduli differ by no more than the error, so this doesn't settle which is the larger.", "At those volumes the RPA's energy lies 315, 70, 0, 61 and 212 meV per atom above the lowest of them, and r²SCAN's figures are 320, 72, 0, 60 and 207.", "r²SCAN's curve is scaled and tilted to fit the RPA's energies, which scatter about it by 4.1 meV per atom. The symmetry is kept, so nothing here tests whether the crystal is stable."], "on_the_method": {"uncertainty_of_the_calculation": {"bulk modulus": "11 GPa"}}}, "run_times": {"this_calculation": ["Our DFT code, r²SCAN relaxation in a fixed cell, 8 runs (20 atoms, 150 k-points): from 12 s (1 step) to 1.7 min (10 steps) on 16 vCPUs, summing to 6.5 min."]}}